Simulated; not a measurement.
{"material": "A free film of rutile (P4₂/mnm) TiO2 with (110) faces, 6 layers of cations thick, in a 2×1 cell, at its crystal's own lattice, bare, doped with 1 × (2 Ga for Ti and 1 O vacancy) in the cell", "series": ["A free film of a compound in the phase rutile (P4₂/mnm) with (110) faces, 6 layers of cations thick, in a 2×1 cell, at its crystal's own lattice, bare, doped with 1 × (2 Ga for the host's cation and 1 O vacancy) in the cell. What changes is the compound.", "A free film of rutile (P4₂/mnm) TiO2 with (110) faces, 6 layers of cations thick, in a 2×1 cell, at its crystal's own lattice, bare, doped with 1 × (a dopant's neutral group) in the cell. What changes is the dopant.", "A free film of TiO2, 6 layers of cations thick, with 4 in each, at its crystal's own lattice, doped with 1 × (2 Ga for Ti and 1 O vacancy) in the cell. What changes is the phase and its face."], "method": "Plane-wave PAW DFT in VASP 6.6.1, with static nuclei and a 600 eV cutoff, on a neutral periodic film of Ti22Ga2O47 with 14 Å of vacuum and a dipole correction. It was cut from the crystal's r²SCAN+rVV10 structure (indexed on a cell of 4.584, 4.584 and 2.951 Å at 90.0°, 90.0° and 90.0°), with a face of 5.901 × 6.483 Å at 90.0°. Energies are on a 2×1 k-mesh that is shifted off Γ. Levels are on a 2×2 one with Γ, which can miss a band's edge, and so are HSE06's energies, as differences from r²SCAN+rVV10's. One-shot HSE06 is HSE06's energy and levels on r²SCAN+rVV10's orbitals, without self-consistency. There is no vibrational energy, substrate or electrode. The cell has 24 cation sites, 4 in each layer, so the dopants aren't dilute. At each depth the learned potential PET-MAD, with an electrostatic term of ours, searched their sites and surroundings, from the undoped film's r²SCAN+rVV10 structure. The dopants stay in the named layers of cations, or for an anion beside them, and anything that only balances their charge may lie about a layer further. The middle is only 2 layers under a face's, so it isn't the bulk. It is both central layers, which dopants may share, so the sign of the vacuum's step there can depend on which the search took. r²SCAN+rVV10 relaxed the lowest few, with every atom free and steps from PET-MAD, and the other functionals' values are single points on the lowest that keeps the phase, or failing that the lowest. For the solution energy the undoped film takes up 2 cations of β-Ga2O3 and gives off 2 cations of rutile TiO2. By our own mark, a doped film keeps its phase if the bonds of the half of its cations that lie furthest from the dopants are, as vectors, within 0.16 Å of the undoped film's on average.", "known_errors": ["r²SCAN+rVV10's segregation energies, against 4 estimated from annealed surfaces (Y in ZrO2 and Al2O3, Ca in MgO and Mg in Al2O3): 143% off on average (our mark is 50%), and 3 are too large in size; 4 of 4 have the right sign. This missed our marks. Their trends across dopants, and the solution energies, are unchecked.", "The crystals' ionisation energies in HSE06, one-shot or self-consistent, against 9 from photoemission on oxides and GaN: 7% off on average (our mark is 10%), and 3 are too large in size; the changes between them are 71% off (mark 50%), and 24 of 27 go the right way. This missed our marks.", "A search with twice the effort, from another seed, found a lower form, by over 0.05 eV a cell, in 3 of 35 of the dopants' depths that keep their phase. The largest gain was 1.05 eV a cell, or 70% of their mean solution energy.", "In PBEsol, Quantum ESPRESSO's energies for each area differ from VASP's by 1.1% on average, in 82 of our bare films.", "On average over the 83 of our bare TiO2 films that had both, one-shot HSE06 differs from self-consistent HSE06 by 1.2% in the energy for each area, -0.04 eV (-0.4%) in the ionisation energy and +0.40 eV (+10.1%) in the gap.", "All these functionals put the anatase, brookite and α-PbO₂-type crystals under rutile, but calorimetry has the first two 27 and 7 meV per cation over it (Ranade et al., 2002), so comparisons of TiO2's phases are biased against rutile.", "A dopant's own empty level may be further off. One-shot gaps are wider than self-consistent ones by 10% in TiO2, 32% in CeO2, and within 5% of them in our other compounds that had both.", "A doped film often has several nearly tied forms, and which is lowest can change the vacuum's step by 1 eV, or as much as its whole size."], "thickness_at_the_crystal's_density_nm": 1.94, "segregation_energy_eV_per_Ga": {"about": "The film's energy with the dopants there, over that with them in its middle.", "in the top layer": {"r²SCAN+rVV10": -0.285, "r²SCAN": -0.274, "PBEsol": -0.274, "LDA": -0.253, "one-shot HSE06": -0.294, "methods_agree_on_the_sign": "yes"}, "in the second layer": {"r²SCAN+rVV10": 0.045, "r²SCAN": 0.05, "PBEsol": 0.053, "LDA": 0.044, "one-shot HSE06": 0.042, "methods_agree_on_the_sign": "yes"}}, "about_the_edges": "Against the vacuum beside each face. The film's own edges are its last filled and first empty levels, wherever in the film they lie.", "the_undoped_film's_own_edges_eV": {"r²SCAN+rVV10": {"top": {"ionisation_energy": 7.62, "electron_affinity": 5.25}, "bottom": {"ionisation_energy": 7.62, "electron_affinity": 5.26}, "gap": 2.36}, "one-shot HSE06": {"top": {"ionisation_energy": 8.31, "electron_affinity": 4.34}, "bottom": {"ionisation_energy": 8.31, "electron_affinity": 4.35}, "gap": 3.97}}, "about_the_sites": "Coordinations are Hoppe's effective ones, with their weighted bond lengths, and charges are Bader's. A vacancy's place is the undoped film's O site that is left over when the others are paired with the doped film's anions. Those often move so that two or more sites share the vacancy, and another of them, a few Å away, could then as well have been given.", "with_the_dopants": {"in the top layer": {"search": "PET-MAD relaxed 801 starts, of which 0 left the phase, and r²SCAN+rVV10 relaxed 3. Of PET-MAD's starts, 5 came from the forms that like dopants or hosts take. The others ended +0.25 and +0.32 eV from this one.", "r²SCAN+rVV10_change_in_the_bonds_far_from_them_A": 0.01, "that_change_in_each_layer_from_the_top_A": [0.53, 0.06, 0.03, 0.01, 0.01, 0.0], "solution_energy_eV_per_Ga": {"r²SCAN+rVV10": 0.644, "r²SCAN": 0.626, "PBEsol": 0.569, "LDA": 0.579, "one-shot HSE06": 0.582, "methods_agree_on_the_sign": "yes"}, "change_from_the_undoped_film_in_the_top's_vacuum_over_the_bottom's_eV": {"r²SCAN+rVV10": -0.34, "r²SCAN": -0.34, "PBEsol": -0.33, "LDA": -0.33}, "the_film's_own_edges_eV": {"r²SCAN+rVV10": {"top": {"ionisation_energy": 7.29, "electron_affinity": 4.94}, "bottom": {"ionisation_energy": 7.63, "electron_affinity": 5.28}, "gap": 2.35}, "one-shot HSE06": {"top": {"ionisation_energy": 7.98, "electron_affinity": 4.06}, "bottom": {"ionisation_energy": 8.32, "electron_affinity": 4.4}, "gap": 3.92}}, "r²SCAN+rVV10_sites": [{"what": "Ga", "depth_under_the_top_layer_A": 0.23, "coordination": 4.0, "bond_A": 1.854, "bader_charge_e": 1.91}, {"what": "Ga", "depth_under_the_top_layer_A": 0.23, "distances_to_those_before_A": [2.63], "coordination": 4.0, "bond_A": 1.854, "bader_charge_e": 1.91}, {"what": "O vacancy", "depth_under_the_top_layer_A": -0.16, "distances_to_those_before_A": [2.23, 2.22]}]}, "in the second layer": {"search": "PET-MAD relaxed 801 starts, of which 0 left the phase, and r²SCAN+rVV10 relaxed 3. Of PET-MAD's starts, 5 came from the forms that like dopants or hosts take. The others ended +0.07 and +0.11 eV from this one.", "r²SCAN+rVV10_change_in_the_bonds_far_from_them_A": 0.01, "that_change_in_each_layer_from_the_top_A": [0.09, 0.51, 0.06, 0.02, 0.01, 0.0], "solution_energy_eV_per_Ga": {"r²SCAN+rVV10": 0.974, "r²SCAN": 0.949, "PBEsol": 0.896, "LDA": 0.876, "one-shot HSE06": 0.918, "methods_agree_on_the_sign": "yes"}, "change_from_the_undoped_film_in_the_top's_vacuum_over_the_bottom's_eV": {"r²SCAN+rVV10": 0.41, "r²SCAN": 0.41, "PBEsol": 0.4, "LDA": 0.4}, "the_film's_own_edges_eV": {"r²SCAN+rVV10": {"top": {"ionisation_energy": 8.05, "electron_affinity": 5.71}, "bottom": {"ionisation_energy": 7.65, "electron_affinity": 5.3}, "gap": 2.35}, "one-shot HSE06": {"top": {"ionisation_energy": 8.74, "electron_affinity": 4.84}, "bottom": {"ionisation_energy": 8.34, "electron_affinity": 4.44}, "gap": 3.9}}, "r²SCAN+rVV10_sites": [{"what": "Ga", "depth_under_the_top_layer_A": 3.05, "coordination": 4.8, "bond_A": 1.903, "bader_charge_e": 1.95}, {"what": "Ga", "depth_under_the_top_layer_A": 3.31, "distances_to_those_before_A": [3.22], "coordination": 5.0, "bond_A": 1.912, "bader_charge_e": 1.97}, {"what": "O vacancy", "depth_under_the_top_layer_A": 3.16, "distances_to_those_before_A": [2.16, 2.2]}]}, "in the middle": {"search": "PET-MAD relaxed 803 starts, of which 0 left the phase, and r²SCAN+rVV10 relaxed 3. Of PET-MAD's starts, 7 came from the forms that like dopants or hosts take. The others ended +0.21 and +0.23 eV from this one.", "r²SCAN+rVV10_change_in_the_bonds_far_from_them_A": 0.02, "that_change_in_each_layer_from_the_top_A": [0.03, 0.06, 0.5, 0.08, 0.03, 0.01], "solution_energy_eV_per_Ga": {"r²SCAN+rVV10": 0.929, "r²SCAN": 0.9, "PBEsol": 0.843, "LDA": 0.832, "one-shot HSE06": 0.876, "methods_agree_on_the_sign": "yes"}, "change_from_the_undoped_film_in_the_top's_vacuum_over_the_bottom's_eV": {"r²SCAN+rVV10": -0.37, "r²SCAN": -0.37, "PBEsol": -0.36, "LDA": -0.36}, "the_film's_own_edges_eV": {"r²SCAN+rVV10": {"top": {"ionisation_energy": 7.36, "electron_affinity": 5.34}, "bottom": {"ionisation_energy": 7.74, "electron_affinity": 5.72}, "gap": 2.02}, "one-shot HSE06": {"top": {"ionisation_energy": 8.06, "electron_affinity": 4.45}, "bottom": {"ionisation_energy": 8.43, "electron_affinity": 4.82}, "gap": 3.61}}, "r²SCAN+rVV10_sites": [{"what": "Ga", "depth_under_the_top_layer_A": 6.64, "coordination": 4.8, "bond_A": 1.897, "bader_charge_e": 1.96}, {"what": "Ga", "depth_under_the_top_layer_A": 6.63, "distances_to_those_before_A": [2.65], "coordination": 4.8, "bond_A": 1.898, "bader_charge_e": 1.96}, {"what": "O vacancy", "depth_under_the_top_layer_A": 6.49, "distances_to_those_before_A": [2.2, 2.19]}]}}, "r²SCAN+rVV10_structure_with_the_dopants_in_the_top_layer": {"cell_A": [[5.901, 0.0, 0.0], [0.0, 6.483, 0.0], [0.0, 0.0, 32.9]], "fractional_positions": {"O": "0.5142 0.0294 0.7865; 0.9864 0.0295 0.7865; 0.7502 0.6426 0.7594; 0.2502 0.3381 0.7545; 0.2501 0.7294 0.7537; 0.5127 0.0064 0.7121; 0.9876 0.0064 0.7121; 0.5050 0.4978 0.6871; 0.9954 0.4979 0.6871; 0.2503 0.8050 0.6521; 0.2501 0.1958 0.6508; 0.7502 0.8054 0.6507; 0.7502 0.1958 0.6491; 0.0018 0.5018 0.6105; 0.4985 0.5019 0.6105; 0.0011 0.9971 0.5904; 0.4992 0.9971 0.5904; 0.7501 0.3025 0.5510; 0.2502 0.3025 0.5508; 0.7501 0.6943 0.5505; 0.2500 0.6943 0.5503; 0.9995 0.9989 0.5130; 0.5007 0.9989 0.5130; 0.5003 0.4971 0.4899; 0.9998 0.4971 0.4899; 0.2501 0.8029 0.4520; 0.7501 0.8029 0.4520; 0.2500 0.1923 0.4518; 0.7500 0.1923 0.4518; 0.0001 0.4978 0.4125; 0.4999 0.4978 0.4125; 0.0001 0.9971 0.3916; 0.5000 0.9971 0.3916; 0.7501 0.2991 0.3518; 0.2501 0.2991 0.3518; 0.7500 0.6954 0.3517; 0.2500 0.6954 0.3517; 0.0000 0.9973 0.3140; 0.5001 0.9973 0.3140; 0.0000 0.4970 0.2910; 0.5000 0.4970 0.2910; 0.2500 0.8087 0.2492; 0.7500 0.8087 0.2492; 0.2500 0.1854 0.2491; 0.7500 0.1854 0.2491; 0.0000 0.4971 0.2135; 0.5000 0.4971 0.2135", "Ti": "0.2505 0.0355 0.7558; 0.7505 0.9499 0.7551; 0.5011 0.0016 0.6548; 0.9995 0.0015 0.6548; 0.7501 0.4997 0.6470; 0.2501 0.5001 0.6459; 0.7502 0.9982 0.5545; 0.2502 0.9981 0.5541; 0.5001 0.4984 0.5467; 0.0000 0.4983 0.5467; 0.0001 0.9977 0.4564; 0.5002 0.9977 0.4564; 0.2500 0.4976 0.4482; 0.7500 0.4976 0.4482; 0.7500 0.9976 0.3567; 0.2500 0.9976 0.3567; 0.0001 0.4975 0.3462; 0.5001 0.4975 0.3462; 0.0000 0.9971 0.2596; 0.5000 0.9971 0.2596; 0.2500 0.4971 0.2457; 0.7500 0.4971 0.2457", "Ga": "0.4734 0.5378 0.7413; 0.0270 0.5377 0.7413"}}, "run_times": ["a crystal's r²SCAN+rVV10 relaxation in VASP, with steps from PET-MAD, 2 runs (6 atoms): 218 to 370 s each on 8 vCPUs (AMD EPYC, Intel Xeon).", "a search of the faces with the learned potential PET-MAD, 4 runs (36 to 72 atoms): 146 to 462 s each on 16 vCPUs (AMD EPYC).", "a film's r²SCAN+rVV10 relaxation in VASP, with steps from PET-MAD, 25 runs (36 to 72 atoms): 821 to 3,517 s each on 16 vCPUs (AMD EPYC, Intel Xeon).", "a crystal's r²SCAN+rVV10 relaxation in VASP, with steps from PET-MAD, 3 runs (10 to 24 atoms): 394 to 976 s each on 16 vCPUs (AMD EPYC, Intel Xeon).", "a search of the dopants' sites with the learned potential PET-MAD, 12 runs (71 atoms): 162 to 347 s each on 32 vCPUs (AMD EPYC, Intel Xeon).", "a search of the dopants' sites with the learned potential PET-MAD, 5 runs (71 atoms): 31 to 95 s each on 8 vCPUs (AMD EPYC, Intel Xeon).", "a film's single points in VASP, in r²SCAN+rVV10, r²SCAN, PBEsol and the LDA, with Bader's charges by critic2, 4 runs (71 to 72 atoms): 1,858 to 3,639 s each on 16 vCPUs (AMD EPYC, Intel Xeon).", "a film's one-shot HSE06 single point in VASP, after one in r²SCAN+rVV10, 4 runs (71 to 72 atoms): 1,854 to 2,987 s each on 16 vCPUs (AMD EPYC, Intel Xeon).", "a crystal's single points in VASP, in r²SCAN+rVV10, r²SCAN, PBEsol and the LDA, with Bader's charges by critic2, 2 runs (6 to 12 atoms): 165 to 170 s each on 8 vCPUs (AMD EPYC).", "a crystal's one-shot HSE06 single point in VASP, after one in r²SCAN+rVV10, 3 runs (6 to 12 atoms): 175 to 351 s each on 8 vCPUs (AMD EPYC).", "a crystal's single points in VASP, in r²SCAN+rVV10, r²SCAN, PBEsol and the LDA, with Bader's charges by critic2 (10 atoms): 196 s on 16 vCPUs (AMD EPYC)."]}